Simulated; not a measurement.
{"material": "amorphous SiO₂/largely crystalline HfO₂ with an oxide layer of 50% Gd and 50% Ti", "family": "dipole layers between amorphous silica and largely crystalline hafnia", "design": {"dopant": "Gd", "codopant": "Ti", "share": 50}, "added_cations_1e14_per_cm2": {"Gd": 3.63, "Ti": 3.63}, "method": "Learned potentials made this structure. NEP89 quenched the two films, and PET-MAD relaxed them, and then, with every mass set to 25 u, melted the middle of the stack at 5000 K, held it at 3200 K for 4.5 ps, cooled it to 1400 K in 9 ps and then to 100 K, and relaxed it. r²SCAN in VASP at 420 eV (PAW, Γ point, dipole correction) then relaxed it for up to 12 steps, towards 0.12 eV/Å. Atoms tagged 0 stayed where the potentials put them, and those tagged 2 moved as one body. A threshold shift is the vacuum step of a blank, which is the same stack with a layer of HfO₂, less this stack's. The learned potential is poor for open 4f shells, so it melted Y in place of Gd, and only the DFT relaxation tells the two apart. There Gd is trivalent, with its 4f electrons held in the core, so their levels are left out of the gap. Our DFT code has no PAW file of Eu, Gd or Yb with 4f in the core, so VASP calculated these cells. The undoped ones are our DFT code's.", "check_against_measurements": "This method missed its check: for six elements, differences between mean shifts were 0.32 V off, where 0.25 was allowed and predicting no change gives 0.44. That supports a large change's direction, and not its size. The other quantities are unchecked. Measured with Gd alone, in other stacks: about −0.35 V from a cap of unknown dose, though +0.11 V without the gate's silicon overlayer (Caraveo-Frescas et al., Applied Physics Letters, 2012). Measured with Ti alone, in other stacks: about +0.25 V for 1 nm of its oxide (Maeng et al., Applied Physics Letters 96, 082905, 2010).", "limits": "There is no silicon channel, gate metal or fixed charge, and the layer was put at the interface by hand. The potentials have no explicit long-range electrostatics. PET-MAD's energies favour large dipoles more than r²SCAN's do, so it probably exaggerates differences between layers. The slab's free faces can set its gap. The melt's height is fixed by an assumed volume for each oxide, which the added thickness mostly repeats.", "note": "This is one small glass. Its step scatters from glass to glass by 0.6 to 1.2 V, depending on the layer, so only the mean of many is a prediction. A state's shares are of its weight inside VASP's PAW spheres, and another division would give other shares.", "zero_of_the_shifts": "The blank only adds HfO₂ to HfO₂, which should shift nothing, yet its vacuum step lies 0.26 ± 0.05 V from that of the stack with no layer, for an unknown cause. So the zero of these shifts is unsure by about that much, and those from the blank were mostly more negative than the measured ones.", "threshold_shift_of_all_cells_V": {"mean": -0.309, "standard_error": 0.072, "cells": 126, "mean_from_the_stack_with_no_layer": -0.04}, "r2SCAN": {"vacuum_step_hafnia_less_silica_eV": -1.486, "slab_gap_eV": 3.181, "highest_filled_state_shares": {"O": 0.94, "Si": 0.01, "Hf": 0.0, "Gd": 0.05, "Ti": 0.0}, "lowest_empty_state_shares": {"O": 0.08, "Si": 0.01, "Hf": 0.01, "Gd": 0.02, "Ti": 0.89}, "threshold_shift_V": -0.141, "largest_force_left_eV_per_angstrom": 0.123, "dopants": {"Gd": {"effective_coordination_number": 5.88, "oxygen_bond_angstrom": 2.332, "share_of_its_oxygens_on_Si": 0.52, "share_of_its_oxygens_on_Hf": 0.38}, "Ti": {"effective_coordination_number": 4.37, "oxygen_bond_angstrom": 1.876, "share_of_its_oxygens_on_Si": 0.44, "share_of_its_oxygens_on_Hf": 0.39}}, "Si_O_Si_bridges": 40, "oxygens_on_one_Si": 16, "O_O_bonds": 0}, "structure_from_the_learned_potentials": {"cell_angstrom": [10.5, 10.5, 29.0], "elements": "O O O Si O Si Si Si O O O O O O Si O Si Si O O O O O O Si O Si O O Si Si Si O Si O O O Si Si O O O O O O O O Si O O O Si O Si O O O O O O Si O Si O Si O Si O Si O Si O O O O O O O Hf O O O O O O Hf Hf Hf O Hf O Hf O O Hf O O O O O O O O O O Hf O O Hf O O O O Hf O Hf Hf O O O O Hf O Hf O O Hf O O O Hf Hf O O Hf Hf Hf Hf O Hf Hf O O Hf O Gd O O O Gd Ti O Ti O O Gd O O Ti O Gd O O Ti O O", "tags": "1010001111111110011110001100010101011111001110111010111000000010011100001121121121221222111112221212112112221122111122222121122111112122222122211111111111111111111111", "positions_angstrom": [[5.708, 8.097, 11.427], [4.009, 0.845, 5.69], [1.395, 7.918, 15.811], [4.506, 9.771, 5.805], [3.148, 3.468, 6.157], [2.521, 4.906, 6.754], [3.49, 5.104, 9.731], [9.355, 2.946, 9.178], [5.309, 0.112, 12.37], [10.176, 6.275, 11.081], [1.186, 8.016, 9.844], [3.35, 8.899, 14.158], [2.219, 5.722, 10.498], [9.324, 7.3, 16.736], [5.658, 1.509, 13.311], [4.399, 2.02, 8.05], [7.486, 9.611, 5.996], [4.265, 2.122, 9.656], [0.316, 1.172, 11.642], [3.083, 1.196, 10.322], [8.502, 7.76, 12.518], [7.993, 0.663, 5.855], [10.472, 0.589, 6.24], [8.596, 8.468, 5.582], [4.88, 9.534, 11.196], [7.484, 6.407, 10.48], [9.773, 7.464, 6.138], [3.448, 8.718, 5.094], [9.188, 4.302, 8.267], [2.442, 8.891, 12.818], [3.411, 1.947, 6.753], [8.811, 7.196, 11.078], [0.634, 7.739, 5.248], [3.026, 3.318, 13.883], [2.069, 1.305, 7.411], [3.331, 9.22, 11.488], [0.148, 1.884, 14.208], [0.176, 0.626, 13.147], [6.297, 4.676, 16.312], [8.284, 2.908, 10.385], [2.666, 6.396, 6.046], [0.243, 10.16, 8.635], [9.117, 8.432, 10.017], [3.497, 3.526, 10.091], [4.348, 2.332, 13.724], [9.349, 5.873, 6.065], [5.422, 9.871, 9.701], [1.194, 6.863, 10.993], [1.666, 7.513, 12.415], [8.902, 1.745, 8.133], [5.77, 2.038, 10.196], [9.834, 4.478, 6.779], [4.856, 5.706, 10.373], [7.181, 1.907, 11.041], [0.408, 2.904, 9.706], [1.863, 9.152, 6.934], [10.144, 7.732, 7.715], [6.03, 9.548, 5.224], [9.42, 3.087, 5.974], [0.948, 4.583, 6.928], [9.185, 1.55, 6.533], [3.348, 5.159, 8.111], [5.956, 6.882, 10.278], [7.209, 9.273, 7.559], [2.166, 7.961, 5.82], [6.683, 2.519, 12.506], [10.402, 8.618, 9.052], [1.325, 9.996, 13.214], [1.078, 0.036, 7.295], [4.611, 9.432, 7.403], [5.838, 8.989, 8.357], [5.655, 7.423, 8.746], [3.379, 2.433, 18.227], [3.222, 9.678, 17.946], [1.669, 4.211, 23.854], [3.053, 0.664, 20.088], [8.563, 9.41, 18.254], [4.108, 0.702, 23.904], [9.703, 0.71, 18.602], [0.789, 2.215, 18.099], [1.704, 2.464, 21.897], [8.966, 5.674, 18.897], [1.668, 0.711, 23.85], [6.921, 7.705, 23.855], [3.904, 5.939, 18.471], [5.546, 4.205, 22.381], [0.297, 4.207, 22.378], [8.214, 5.954, 23.478], [0.618, 4.128, 20.109], [7.142, 2.338, 19.828], [6.585, 4.842, 17.949], [2.185, 5.91, 19.761], [2.357, 2.808, 15.329], [4.111, 4.204, 23.905], [5.545, 0.703, 22.382], [9.358, 0.706, 23.906], [0.468, 9.418, 18.282], [1.706, 9.455, 21.896], [8.234, 0.618, 20.021], [9.361, 4.206, 23.904], [7.092, 3.456, 15.712], [0.625, 7.604, 20.191], [9.677, 2.458, 22.088], [6.639, 7.382, 17.982], [9.494, 0.866, 16.552], [8.212, 9.453, 23.48], [9.682, 9.459, 22.091], [4.429, 2.453, 22.091], [7.115, 9.39, 19.738], [10.182, 3.516, 16.254], [6.956, 5.956, 21.895], [9.68, 5.956, 22.085], [3.194, 4.136, 20.067], [4.662, 4.012, 18.534], [5.731, 7.681, 20.23], [10.17, 4.163, 18.16], [8.211, 2.456, 23.481], [4.43, 9.452, 22.088], [6.957, 9.45, 21.897], [6.92, 4.208, 23.851], [1.67, 7.704, 23.848], [4.482, 0.752, 18.673], [1.707, 5.952, 21.892], [9.702, 7.7, 18.733], [1.24, 5.604, 17.973], [4.431, 5.953, 22.088], [0.295, 0.709, 22.381], [5.755, 0.706, 20.303], [0.524, 0.728, 20.23], [6.035, 4.218, 20.23], [1.876, 9.482, 19.733], [1.967, 2.455, 19.789], [9.362, 7.704, 23.901], [7.73, 8.83, 15.266], [0.298, 7.705, 22.376], [5.549, 7.703, 22.381], [2.962, 5.953, 23.477], [2.96, 2.455, 23.479], [4.11, 7.703, 23.905], [7.076, 6.084, 19.631], [2.962, 9.452, 23.479], [6.954, 2.454, 21.898], [6.918, 0.704, 23.851], [4.55, 7.967, 18.352], [4.665, 4.447, 16.464], [2.865, 5.818, 16.056], [9.36, 10.384, 13.763], [3.068, 7.843, 19.797], [8.808, 2.739, 18.803], [8.411, 2.035, 15.016], [1.628, 2.237, 10.944], [3.968, 7.69, 16.449], [0.901, 2.004, 15.995], [1.524, 0.134, 15.935], [7.738, 0.448, 11.347], [10.013, 9.305, 15.771], [8.294, 7.738, 20.156], [2.141, 2.993, 12.531], [7.534, 7.442, 16.316], [5.724, 9.695, 18.267], [7.464, 9.528, 13.03], [6.71, 6.038, 15.518], [6.61, 0.829, 14.416], [2.678, 9.094, 15.903], [3.161, 4.891, 14.141], [5.876, 2.253, 18.302]]}, "structure_after_r2SCAN": {"cell_angstrom": [10.5, 10.5, 29.0], "elements": "O O O Si O Si Si Si O O O O O O Si O Si Si O O O O O O Si O Si O O Si Si Si O Si O O O Si Si O O O O O O O O Si O O O Si O Si O O O O O O Si O Si O Si O Si O Si O Si O O O O O O O Hf O O O O O O Hf Hf Hf O Hf O Hf O O Hf O O O O O O O O O O Hf O O Hf O O O O Hf O Hf Hf O O O O Hf O Hf O O Hf O O O Hf Hf O O Hf Hf Hf Hf O Hf Hf O O Hf O Gd O O O Gd Ti O Ti O O Gd O O Ti O Gd O O Ti O O", "tags": "1010001111111110011110001100010101011111001110111010111000000010011100001121121121221222111112221212112112221122111122222121122111112122222122211111111111111111111111", "positions_angstrom": [[5.698, 8.032, 11.388], [4.009, 0.845, 5.69], [1.484, 7.464, 15.582], [4.506, 9.771, 5.805], [3.148, 3.468, 6.157], [2.521, 4.906, 6.754], [3.488, 5.001, 9.711], [9.352, 2.934, 9.18], [5.244, -0.003, 12.304], [10.144, 6.097, 10.941], [1.164, 7.932, 9.834], [3.438, 8.605, 13.992], [2.142, 5.526, 10.385], [9.345, 6.788, 16.405], [5.673, 1.308, 13.292], [4.399, 2.02, 8.05], [7.486, 9.611, 5.996], [4.319, 2.05, 9.648], [0.434, 0.78, 11.459], [3.166, 1.064, 10.264], [8.571, 7.539, 12.493], [7.993, 0.663, 5.855], [10.472, 0.589, 6.24], [8.596, 8.468, 5.582], [4.814, 9.449, 11.141], [7.453, 6.313, 10.431], [9.773, 7.464, 6.138], [3.448, 8.718, 5.094], [9.188, 4.302, 8.267], [2.452, 8.583, 12.713], [3.411, 1.947, 6.753], [8.81, 7.049, 11.01], [0.634, 7.739, 5.248], [3.024, 3.068, 13.766], [2.069, 1.305, 7.411], [3.274, 9.062, 11.391], [0.296, 1.482, 14.037], [0.186, 0.264, 12.956], [6.275, 4.279, 16.025], [8.311, 2.836, 10.416], [2.666, 6.396, 6.046], [0.243, 10.16, 8.635], [9.112, 8.347, 10.017], [3.548, 3.434, 10.092], [4.346, 2.106, 13.674], [9.349, 5.873, 6.065], [5.404, 9.844, 9.69], [1.159, 6.679, 10.88], [1.722, 7.194, 12.317], [8.902, 1.745, 8.133], [5.822, 1.983, 10.173], [9.834, 4.478, 6.779], [4.812, 5.674, 10.362], [7.217, 1.781, 11.02], [0.403, 2.824, 9.699], [1.863, 9.152, 6.934], [10.144, 7.732, 7.715], [6.03, 9.548, 5.224], [9.42, 3.087, 5.974], [0.948, 4.583, 6.928], [9.185, 1.55, 6.533], [3.348, 5.159, 8.111], [5.937, 6.816, 10.243], [7.209, 9.273, 7.559], [2.166, 7.961, 5.82], [6.73, 2.31, 12.522], [10.398, 8.606, 9.057], [1.209, 9.528, 13.184], [1.078, 0.036, 7.295], [4.611, 9.432, 7.403], [5.838, 8.989, 8.357], [5.655, 7.423, 8.746], [3.429, 1.838, 17.954], [3.265, 9.1, 17.741], [1.737, 3.592, 23.556], [3.108, 0.082, 19.821], [8.63, 8.817, 17.964], [4.176, 0.083, 23.606], [9.76, 0.107, 18.34], [0.837, 1.675, 17.874], [1.772, 1.845, 21.599], [8.983, 5.095, 18.594], [1.736, 0.092, 23.552], [6.989, 7.086, 23.557], [3.884, 5.373, 18.187], [5.614, 3.586, 22.083], [0.365, 3.589, 22.081], [8.282, 5.335, 23.181], [0.668, 3.531, 19.864], [7.176, 1.733, 19.544], [6.556, 4.362, 17.675], [2.22, 5.347, 19.499], [2.327, 2.647, 15.225], [4.179, 3.585, 23.607], [5.613, 0.084, 22.084], [9.426, 0.088, 23.608], [0.528, 8.83, 18.01], [1.774, 8.837, 21.598], [8.265, 0.01, 19.702], [9.429, 3.587, 23.606], [7.142, 3.136, 15.398], [0.67, 7.01, 19.909], [9.745, 1.84, 21.791], [6.712, 6.866, 17.773], [9.613, 0.336, 16.318], [8.28, 8.835, 23.182], [9.75, 8.84, 21.793], [4.497, 1.835, 21.793], [7.186, 8.767, 19.433], [10.15, 2.992, 16.082], [7.024, 5.337, 21.597], [9.748, 5.337, 21.787], [3.231, 3.557, 19.756], [4.694, 3.44, 18.234], [5.782, 7.066, 19.963], [10.184, 3.592, 17.967], [8.279, 1.837, 23.183], [4.498, 8.834, 21.79], [7.025, 8.831, 21.6], [6.988, 3.589, 23.553], [1.738, 7.086, 23.55], [4.543, 0.176, 18.415], [1.774, 5.334, 21.594], [9.773, 7.106, 18.416], [1.178, 5.123, 17.766], [4.499, 5.335, 21.79], [0.362, 0.09, 22.083], [5.805, 0.121, 20.019], [0.582, 0.119, 19.947], [6.082, 3.608, 19.933], [1.927, 8.9, 19.463], [2.043, 1.87, 19.519], [9.43, 7.085, 23.603], [7.752, 8.488, 15.084], [0.365, 7.086, 22.078], [5.617, 7.084, 22.083], [3.029, 5.334, 23.179], [3.028, 1.836, 23.182], [4.178, 7.084, 23.607], [7.132, 5.5, 19.359], [3.03, 8.833, 23.181], [7.022, 1.835, 21.6], [6.985, 0.086, 23.553], [4.596, 7.38, 18.123], [4.672, 3.937, 16.196], [2.799, 5.369, 15.867], [9.295, 10.153, 13.539], [3.116, 7.265, 19.55], [8.847, 2.154, 18.568], [8.522, 1.686, 14.832], [1.639, 2.018, 10.84], [4.036, 7.195, 16.221], [1.003, 1.537, 15.829], [1.706, -0.247, 15.773], [7.728, 0.294, 11.25], [10.071, 8.811, 15.406], [8.372, 7.14, 19.853], [2.116, 2.704, 12.447], [7.546, 7.038, 16.074], [5.755, 9.11, 18.014], [7.359, 9.276, 12.902], [6.615, 5.69, 15.285], [6.575, 0.529, 14.371], [2.785, 8.644, 15.749], [3.181, 4.648, 13.893], [5.919, 1.682, 18.02]]}, "run_times": ["melt and quench of 2 cells with the learned potential PET-MAD, 64 runs (166 atoms): 3,699 to 5,642 s each on 4 vCPUs (AMD EPYC).", "r²SCAN relaxation in VASP, 128 runs (166 atoms): 1,316 to 18,866 s each on 16 vCPUs (AMD EPYC, Intel Xeon).", "HSE06 single point in VASP, 4 runs (166 atoms): 1,279 to 2,992 s each on 16 vCPUs (AMD EPYC, Intel Xeon)."]}